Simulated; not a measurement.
{"formula": "LuCoC2", "space_group": "Amm2", "property": "relaxed structure and ground state", "method": {"name": "OFR2", "program": "VASP 6.6.1", "in_general": "The crystal is relaxed with density functional theory in VASP, a plane-wave PAW code, using OFR2, a meta-GGA functional that takes the density's Laplacian in place of the orbitals' kinetic energy, with spin. DFT starts from a learned potential's guess (PET-MAD or PET-OMat) where that lies near the starting structure, and from the starting structure too where the guess goes far. A few collinear magnetic orders are tried wherever a moment survives, and the relaxation keeps the starting symmetry unless such an order lowers it. All this is at 0 K, for perfectly ordered crystals, without zero-point energy, spin–orbit coupling, a Hubbard U or long-range dispersion forces. VASP gives the energies, forces and stresses, and our own optimiser moves the atoms and the cell, with the stress corrected for the finite cutoff. In our tests 14 of 17 magnets with up to four atoms gave a result, for 4 to 38 core-hours each, and most larger ones hadn't after three hours on 16 CPUs. Its stress missed its energy's slope by enough to move the volumes of elemental H, Mn and Fe by 4 to 5%, and its forces on Zr were noisy by up to 0.08 eV/Å. Two elements that it doesn't take here converged in it to energies that seem too low by over 0.1 eV per atom, and a compound could do the same.", "caveats": ["In our tests this functional took one or more elements, which it isn't run on, to energies that seem too low by over 0.1 eV per atom. A compound could do the same."]}, "values": {"volume_Å3_per_atom": 11.21, "density_g_per_cm3": 9.55, "formation_energy_eV_per_atom": -0.438, "band_gap_eV": 0.0, "magnetic_order": "none"}, "structure": {"cell": {"a": 3.419, "b": 4.445, "c": 5.898}, "sites": [["Lu", "2a", 0, 0, 0], ["Co", "2b", 0.5, 0, 0.3841], ["C", "4e", 0.5, 0.1566, 0.6935]], "relaxed_in": "OFR2", "starting_structure": "a calculated one from the Materials Project", "before_relaxation": {"space_group": "Amm2", "cell": {"a": 3.413, "b": 4.445, "c": 5.909}, "sites": [["Lu", "2a", 0, 0, 0], ["Co", "2b", 0.5, 0, 0.3832], ["C", "4e", 0.5, 0.1548, 0.6931]]}}, "notes_on_the_results": {"notes": ["Relaxed LuCoC₂: space group Amm2, 4 atoms in the primitive cell, 11.21 Å³ per atom, 9.55 g/cm³", "Neighbours: Lu has 8 C (4 at 2.56 and 4 at 2.58 Å) and 6 Co (2 at 2.84 and 4 at 2.89 Å). Co has 4 C (2 at 1.90 and 2 at 1.95 Å) and 6 Lu (2 at 2.84 and 4 at 2.89 Å). C has 1 C at 1.39 Å, 2 Co at 1.90 and 1.95 Å and 4 Lu (2 at 2.56 and 2 at 2.58 Å). The shortest Lu–Lu distance is 3.42 Å and Co–Co 3.42 Å.", "Formation energy: −0.438 eV per atom, from hcp Lu (space group P6_3/mmc), ferromagnetic hcp Co (space group P6_3/mmc) and graphite (space group P6_3/mmc).", "Magnetism: no moments. No lower state came from starting with parallel or opposed spins.", "Band gap (OFR2): none, so it is a metal. The density of states at the Fermi level, averaged over about 0.1 eV, is 0.42 per eV per atom."]}, "run_times": {"this_calculation": ["VASP, OFR2 single point, 10 runs (light settings): from 76 s (4 atoms, 96 k-points, spin-polarised) to 5.8 min (8 atoms, 288 k-points, spin-polarised) on 4 vCPUs, summing to 28 min.", "VASP, OFR2 single point (8 atoms, 288 k-points, spin-polarised, light settings): 3.0 min on 16 vCPUs (AMD EPYC).", "The learned potential PET-OMat, finite-difference Hessian to precondition DFT's relaxation, 2 runs (4 atoms): 8 to 9 s each on 4 vCPUs.", "VASP, OFR2 relaxation, 2 runs (4 atoms): 2.8 min (448 k-points, 4 steps) and 7.5 min (2,304 k-points, 3 steps) on 16 vCPUs (AMD EPYC).", "VASP, OFR2 single point with band energies (4 atoms, 972 k-points, bands at 386 k-points): 2.2 min on 16 vCPUs (Intel Xeon).", "Together these used 6.0 vCPU-hours."]}}